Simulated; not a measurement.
{"formula": "Li4SnO4", "space_group": "Cmcm", "property": "spin–orbit splittings at the band edges", "method": {"name": "r²SCAN with spin–orbit coupling", "program": "dft", "known_error": "In our tests on 11 semiconductors with no atom heavier than tellurium, r²SCAN's split-off energies were typically 5% under the measured ones (in Carrier and Wei, arXiv:cond-mat/0403409), while its gaps are usually too narrow, and its spin splittings have had only one test against measurement (Sakano et al., arXiv:1205.3005)."}, "notes": ["The bands, and so the gap, were made self-consistent with spin–orbit coupling, with no atom moved.", "The crystal has an inversion, which with time reversal keeps every level twofold, so no band's spins are split.", "The remaining notes are on the crystal's structure and ground state.", "The gap in r²SCAN is typically 20 to 30% too narrow, by our tests."], "structure": {"cell": {"a": 8.137, "b": 7.262, "c": 6.357}, "sites": [["Li", "8e", 0.1564, 0, 0], ["Li", "8g", 0.1448, 0.2605, 0.25], ["Sn", "4c", 0, 0.6508, 0.25], ["O", "8f", 0, 0.2049, 0.0117], ["O", "8g", 0.2127, 0.5219, 0.25]], "relaxed_in": "r²SCAN", "starting_structure": "a calculated one from the Open Quantum Materials Database"}, "values": {"r²SCAN_gap_without_the_coupling_eV": 3.4, "r²SCAN_gap_with_the_coupling_eV": 3.4, "valence_top_at": "Γ", "conduction_bottom_at": "Γ", "valence_spin_splitting_meV": 0, "valence_spin_splitting_coefficient_α_eV_Å": 0, "conduction_spin_splitting_meV": 0, "conduction_spin_splitting_coefficient_α_eV_Å": 0}, "ground_state": {"method": "r²SCAN", "program": "dft", "energy_above_hull_meV_per_atom": 32, "magnetic_order": "none"}, "notes_on_the_results": {"notes": ["Without the coupling, neither edge is a threefold level that lies clear of the other bands, so no split-off energy is given."]}, "run_times": {"this_property": ["r²SCAN+SOC single point with band energies (18 atoms, 60 k-points, with a search for the band edges over many further k-points): 16 s on 16 vCPUs (Intel Xeon)."]}}